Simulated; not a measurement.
{"property": "binding of a point defect to a dislocation", "host": "AlN", "host_structure": "wurtzite", "dislocation": "threading screw (c-type) dislocation", "burgers_vector": "[0001], 4.98 Å long", "line": "[0001]", "form": "a bonding from a further search", "defect": "Sn in place of Al", "series": ["Substitutes for Al, and its vacancy, at the threading screw (c-type) dislocation in AlN, by defect", "Sn in place of Al at the dislocations of AlN, by dislocation"], "definition": "The defect's energy in the perfect crystal less that at its best place found at the core, each over the same cell without it, so that a positive value means attraction. The defect is defined by the atoms added and removed, and may take any shape. The main value has the Fermi level at the middle of each method's own gap, and on each side the charge that HSE06 makes stable there, among those found. The cores' own bands keep their filling.", "cell": "A periodic cell of 672 atoms, 10.0 Å long along the line, has two straight dislocations of opposite sign. Each lies 19 Å from the nearest other, and the cell was strained to cancel its mean stress, except along the line. One dislocation takes the defect.", "method": "Plane-wave PAW DFT in our DFT code, at 0 K, with no vibrations or spin–orbit coupling. Every run has a cutoff of 330 eV (the middle of its fade, and below the program's default for many elements) and Gaussian smearing of 0.01 eV. r²SCAN relaxed the structures, at its own lattice. The values in HSE06 and a dielectric-dependent r²SCAN hybrid (23.6% exact exchange, which is 1/ε∞ in r²SCAN) are single points on those. Each supercell's energy follows our DFT code's search for lower electronic states, magnetic ones included. The reference is a perfect supercell of 672 atoms with the same length along the line. Forces are under 0.02 eV/Å, at the k-point (¼, ¼, ¼). Charged cells have Kumagai and Oba's correction, with r²SCAN's static permittivity (a mean of 8.2), and the two cells are aligned by the potential at the atoms farthest from the cores. A charge counts only where our own test finds its carriers bound to the defect, and not spread through the cell or along a core. A carrier that only a hybrid's own relaxation would trap is missed.", "search": "At the core the learned potential PET-MAD made 62 relaxations, from unlike sites and from random leaps. At each charge of the main search another learned potential relaxed 42 starts. DFT relaxed 12 structures: the lowest of those and some sites picked for their strain or bonding, and at other charges its own lowest. The perfect crystal was searched likewise, with 6 in DFT.", "known_errors": "This kind of calculation missed its small check against measurements. In Si, r²SCAN binds neutral O 44% and neutral B 90% more strongly than measured, and neutral Au 53% more weakly, though measurements average over sites. A weaker check of sites, mostly against images of nitride alloys, passed with 9 of 10: in eight cases in GaN, AlN and diamond (four from one experiment) r²SCAN puts the solute on the observed side of the core, as its size alone would, and in GaN it picks the dislocation that gathers more Al, but not the one that gathers more Mg. Binding energies in other hosts, and the charge levels, are unchecked. In 15 repeats, a cell with 1.8 times the atoms changed r²SCAN's binding by 0.025 eV (3%) on average, and by up to 0.08 eV (20%) for a charged dopant in GaAs. In 5, a longer line changed it by 0.016 eV (1%) on average. In 29 random cases, two searches from different seeds, one twice as wide and neither with exchanges of atoms, gave main values within 0.05 eV in 25. For a vacancy and an interstitial in SiC they differed by 0.6 and 0.7 eV (19 and 66%). In 6 cases the energy at some charge differed by over 0.1 eV, so the other charges and the levels are less sure. On 67 bindings in 14 semiconductors, r²SCAN in VASP differed by 0.024 eV (2%) on average, and at most by 0.18 eV (43%), for Cu in InP. That leaves out five in which VASP ended in another spin state, and those in which it gave no value. In 58 tests of r²SCAN, PBEsol and RPBE on small cells, these settings gave forces within 0.5% of those at 600 eV with the default cores.", "charge": {"at_the_core": 1, "in_the_perfect_crystal": 1}, "binding_energy_eV": {"r²SCAN": 1.61, "HSE06": 1.49, "dielectric-dependent r²SCAN hybrid": 1.46}, "agreement": "All find attraction. They span 0.15 eV, or 10% of their mean size.", "by_charge": {"+1": {"r²SCAN at the core": "5 N at 2.18–2.35 Å, 0.0 μB", "r²SCAN in the perfect crystal": "4 N at 2.03–2.05 Å, 0.0 μB", "binding_eV": {"r²SCAN": 1.61, "HSE06": 1.49}}, "0": {"r²SCAN at the core": "5 N at 2.23–2.52 Å, 1.0 μB", "r²SCAN in the perfect crystal": "4 N at 2.11–2.18 Å, 1.0 μB", "binding_eV": {"r²SCAN": 3.32}}, "−1": {"r²SCAN at the core": "5 N at 2.35–2.74 Å, 0.0 μB", "r²SCAN in the perfect crystal": "3 N at 2.16 Å, 0.0 μB", "binding_eV": {"r²SCAN": 4.71, "HSE06": 4.59}}, "−2": {"r²SCAN at the core": "4 N at 2.25–2.81 Å, 1.0 μB, but not stable while the clean core is neutral, so the core itself may hold these carriers", "r²SCAN in the perfect crystal": "not calculated"}, "−3": {"r²SCAN at the core": "3 N + 1 Al at 2.30–2.81 Å, 0.0 μB, but not stable while the clean core is neutral, so the core itself may hold these carriers", "r²SCAN in the perfect crystal": "not calculated"}}, "charge_levels": {"about": "Transitions between the charges that count, in eV above the perfect crystal's valence edge, so with no shallow, hydrogen-like ones. HSE06 has only the charges that r²SCAN makes stable, or nearly so, in or near its gap, at the core or in the crystal. The core's are given only within the window in which the clean core stays neutral, as judged by the clean array's bands and by opening or forming a bond to trap two carriers, with like trials of one. Here it's narrowed by a deeper trap, which separate runs found by relaxing a guest's charged form without the guest.", "r²SCAN": {"crystal's_gap": 4.91, "in_the_perfect_crystal": {"+1/−1": 3.92}, "window": [1.14, 3.24], "at_the_core": {"+1/0": 2.33, "0/−1": 2.4}, "binding_eV_with_the_Fermi_level_at_the_window's_ends": [1.61, 3.35]}, "HSE06": {"crystal's_gap": 5.59, "in_the_perfect_crystal": {"+1/−1": 4.5}, "window": [1.78, 3.77], "at_the_core": {"+1/−1": 2.95}, "binding_eV_with_the_Fermi_level_at_the_window's_ends": [1.49, 3.13]}}, "by_place": {"about": "r²SCAN's binding at each unlike place that it relaxed, with the charge +1 there and in the perfect crystal.", "columns": ["x from the core's middle (Å)", "y", "the clean site's volume (% over the crystal's)", "nearest atoms", "binding (eV)"], "rows": [[0.9, -1.6, 18.8, "5 N at 2.18–2.35 Å", 1.61], [-3.0, -0.8, 4.7, "4 N at 2.03–2.14 Å", 0.71], [-1.6, -3.4, 1.4, "4 N at 2.03–2.08 Å", 0.6], [9.3, 9.9, 0.1, "4 N at 2.03–2.05 Å", 0.07, "between the dislocations"], [0.0, -0.9, 11.7, "4 N at 2.00–2.28 Å", 0.04], [-1.8, 2.1, -10.1, "4 N at 2.00–2.02 Å", -0.91]]}, "structures_in_r²SCAN": {"about": "Of the main states. Atoms are given in Å from the guest, with z along the line, and at the core y normal to {1-100}. The crystal's nearest neighbours are 1.89 Å apart. A Löwdin charge depends on its basis, and suits only a comparison of the two places.", "clean_core": {"period_ang": 9.96, "in_9.96_ang_of_line": {"rings_of_3_4_5_or_7_atoms": {"4": 4}, "atoms_without_their_four_usual_neighbours": {"Al bonded to 3 N": 4, "N bonded to 3 Al": 4}}, "shortest_and_longest_bonds_ang": {"Al–N": [1.75, 2.12]}, "least_and_greatest_bond_angle_deg": [82, 162]}, "at_the_core": {"ang_from_the_core's_middle": 1.9, "clean_site's_Voronoi_volume_percent_over_the_crystal's": 18.8, "clean_site's_neighbours": {"N": 3}, "electron's_potential_energy_at_the_clean_site_over_the_far_atoms'_eV": -1.42, "nearest_atoms": "5 N at 2.18–2.35 Å", "ang_off_its_site": 0.43, "host_atoms_that_moved_over_0.3_bonds": 0, "Lowdin_charge_e": 1.44, "moment_added_to_the_cell_muB": 0.0, "charge_correction_eV": 0.05, "atoms": ["Sn 0.00 0.00 0.00", "N 0.56 -1.96 -0.78", "N 2.04 0.80 -0.08", "N 0.60 -0.07 2.11", "N -1.19 0.67 -1.82", "N -2.26 -0.23 0.59", "Al 2.11 0.68 -2.00", "Al -2.69 -0.24 -1.30", "Al 0.63 -1.98 2.32", "Al -1.02 -2.92 -0.53", "N -1.03 2.94 -0.41", "N 0.79 -0.33 -3.11", "N -0.87 -2.87 1.38", "Al -0.40 1.03 3.12"]}, "in_the_perfect_crystal": {"nearest_atoms": "4 N at 2.03–2.05 Å", "ang_off_its_site": 0.0, "host_atoms_that_moved_over_0.3_bonds": 0, "Lowdin_charge_e": 1.47, "moment_added_to_the_cell_muB": 0.0, "charge_correction_eV": 0.06, "atoms": ["Sn 0.00 0.00 0.00", "N 0.00 1.93 -0.63", "N -1.67 -0.97 -0.63", "N 1.67 -0.96 -0.62", "N 0.00 0.00 2.05", "N 0.00 0.00 -3.03", "Al -1.59 -0.92 -2.54", "Al 0.00 1.84 -2.54", "Al 1.59 -0.92 -2.54", "Al -1.59 -0.92 2.56", "Al 0.00 1.84 2.56", "Al 1.59 -0.92 2.56", "Al -1.59 2.75 0.02", "Al -3.18 0.00 0.02", "Al 3.18 0.00 0.02", "Al 1.59 2.75 0.02", "Al 1.58 -2.75 0.02", "Al -1.58 -2.75 0.02"]}}, "run_times": ["r²SCAN relaxation of the host alone in the dipole's cell, with a search for lower electronic states, in our DFT code (672 atoms): 553 s on 16 vCPUs (AMD EPYC).", "a search of a defect's sites and shapes, with the learned potential PET-MAD, 2 runs (672 atoms): 255 to 302 s each on 16 vCPUs (AMD EPYC, Intel Xeon).", "r²SCAN relaxation of the defect in the dipole's cell, with a search for lower electronic states, in our DFT code, 12 runs (672 atoms): 22 to 69 s each on one H100.", "relaxations with a learned potential, and not DFT, 9 runs (672 atoms): 4 to 27 s each on one shared H100.", "r²SCAN relaxation of the host after the guest has left, in the dipole's cell, with a search for lower electronic states, in our DFT code, 8 runs (672 atoms): 24 to 43 s each on one H100.", "HSE06 single point of the defect in the dipole's cell, with a search for lower electronic states, in our DFT code, 5 runs (672 atoms): 38 to 41 s each on one H100.", "HSE06 single point of the host alone in the dipole's cell, with a search for lower electronic states, in our DFT code (672 atoms): 37 s on one H200.", "r²SCAN relaxation of carriers that the clean core traps, in the dipole's cell, with a search for lower electronic states, in our DFT code, 11 runs (672 atoms): 645 to 8,561 s each on 16 vCPUs (AMD EPYC, Intel Xeon).", "r²SCAN relaxation of the host after the guest has left, in the dipole's cell, with a search for lower electronic states, in our DFT code, 3 runs (672 atoms): 529 to 1,340 s each on 16 vCPUs (AMD EPYC, Intel Xeon).", "HSE06 single point of carriers that the clean core traps, in the dipole's cell, with a search for lower electronic states, in our DFT code, 4 runs (672 atoms): 1,423 to 1,816 s each on 32 vCPUs (AMD EPYC 9755, Intel Xeon).", "dielectric-dependent r²SCAN hybrid single point of the defect in the dipole's cell, with a search for lower electronic states, in our DFT code (672 atoms): 53 s on one H100.", "dielectric-dependent r²SCAN hybrid single point of the host alone in the dipole's cell, with a search for lower electronic states, in our DFT code (672 atoms): 53 s on one H200.", "r²SCAN relaxation of the host alone in the perfect supercell, with a search for lower electronic states, in our DFT code (672 atoms): 371 s on 16 vCPUs (AMD EPYC).", "r²SCAN relaxation of the defect in the perfect supercell, with a search for lower electronic states, in our DFT code, 6 runs (672 atoms): 23 to 62 s each on one H100.", "HSE06 single point of the defect in the perfect supercell, with a search for lower electronic states, in our DFT code, 2 runs (672 atoms): 39 to 40 s each on one H100.", "HSE06 single point of the host alone in the perfect supercell, with a search for lower electronic states, in our DFT code (672 atoms): 45 s on one H200.", "dielectric-dependent r²SCAN hybrid single point of the defect in the perfect supercell, with a search for lower electronic states, in our DFT code (672 atoms): 52 s on one H100.", "dielectric-dependent r²SCAN hybrid single point of the host alone in the perfect supercell, with a search for lower electronic states, in our DFT code (672 atoms): 54 s on one H200."]}